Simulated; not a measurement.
{"material": "amorphous Al₀.₉Hf₀.₁O₁.₁₃N₀.₂₈ on GaN", "family": "amorphous insulators on GaN and silicon carbide", "design": {"channel": "GaN", "host": "Al", "guest": "Hf", "share": 0.1, "nitrogen": 0.2}, "what": "one periodic stack of amorphous Al₀.₉Hf₀.₁O₁.₁₃N₀.₂₈ and GaN(0001), with two interfaces", "formula": "Al49Ga120Hf5H18N137O67", "method": "Quenched from the melt with the learned potential PET-MAD, and partly relaxed in r²SCAN with the channel's inner planes held. The barriers use this stack's line-up, HSE06 edges for the channel, and dielectric-dependent PBE0 edges for the vibrating glass. The channel is two mirrored halves, whose backs are capped with hydrogen and face each other across a gap.", "check_against_measurements": {"summary": "Barriers for holes were compared with 18 photoemission values from three groups, mostly of simple oxides on GaN. A change of insulator within one group's values was 0.63 eV off, against 1.03 eV for predicting no change, but among the metal oxides alone it was hardly better than predicting no change. Barriers for electrons failed the same check (1.6 eV off, no better than no change), and oxynitrides, the interface's own dipole and the other properties are unchecked.", "properties": {"barrier for holes": {"bar": "missed, with an error in a change of 0.63 eV, where 0.5 was allowed and predicting no change gives 1.03", "least_change_taken_as_resolved": "0.65 eV"}}, "failed": {"barrier for electrons": "an error in a change of 1.63 eV, against a bar of 0.50 and 1.60 for predicting no change"}}, "known_limit": "Against 12 measured cases on GaN and SiC, ten of this method's conduction edges were within about 0.8 eV, as often high as low. MgO's was about 3 eV too low, and that of an oxide of Al and Ti 1.5 eV too high. So a change in the barrier for electrons between insulators was no better than predicting none.", "caveats": ["By our own rule, a cell is partly crystallised if its cations' strongest Bragg peak is over half a perfect crystal's. Glassy ones have 0.15 to 0.4 of it, and some lie between.", "The hybrid's gaps of these glasses can miss those of real films by about 2 eV either way. Silica's is 9.9 eV against a measured 8.9 (Afanas'ev and Stesmans, 2000), and MgO's barriers on GaN are 2.3 eV for holes and 0.1 for electrons, against a measured 1.2 and 2.8 (Supardan and colleagues, 2019)."], "against_photoemission": "This very pair wasn't compared. In the check's Al₂O₃ on GaN, the insulator's conduction edge over the channel's valence edge is 0.13 eV above the median of 3 series of measurements (whose values span 0.8 eV), and the barrier for holes is within 0.1 eV of the median of 2 series of measurements (whose values span 0.8 eV). Nitrogen moves the valence edge, and this design may miss by another amount.", "quench_ps": 13.8, "partly_crystallised": false, "strongest_bragg_peak_of_the_cations": 0.203, "barriers_ev": {"electrons": 1.839, "holes": 0.715}, "r2scan_gap_at_one_k_point_ev": 1.581, "largest_force_left_ev_angstrom": 0.024, "structure_from_learned_potential": {"lattice_angstrom": [[9.567, 5.524, 0.0], [-9.567, 5.524, 0.0], [0.0, 0.0, 45.546]], "sites_fractional": [["Ga", 0.9935, 0.4911, 0.6175], ["Ga", 0.1678, 0.8346, 0.6131], ["Ga", 0.9973, 0.0027, 0.6155], ["Ga", 0.1824, 0.3329, 0.6192], ["Ga", 0.3274, 0.6633, 0.6178], ["Ga", 0.339, 0.1639, 0.6163], ["Ga", 0.5082, 0.5017, 0.6138], ["Ga", 0.668, 0.8324, 0.6176], ["Ga", 0.5006, 0.9967, 0.6142], ["Ga", 0.6677, 0.3331, 0.6148], ["Ga", 0.8422, 0.6736, 0.6131], ["Ga", 0.8296, 0.1639, 0.6142], ["N", 0.1605, 0.6611, 0.6027], ["N", 0.336, 0.9994, 0.6005], ["N", 0.1707, 0.1656, 0.6033], ["N", 0.3377, 0.5013, 0.6028], ["N", 0.4987, 0.8268, 0.6024], ["N", 0.5008, 0.3311, 0.6013], ["N", 0.6724, 0.671, 0.6008], ["N", 0.8309, 0.9987, 0.6015], ["N", 0.6653, 0.1665, 0.6007], ["N", 0.8349, 0.5006, 0.6018], ["N", 0.0052, 0.8413, 0.6], ["N", 0.0075, 0.3298, 0.6044], ["Ga", 0.1661, 0.6655, 0.5593], ["Ga", 0.3339, 0.0005, 0.5583], ["Ga", 0.1673, 0.1669, 0.5597], ["Ga", 0.3335, 0.5002, 0.5595], ["Ga", 0.4999, 0.8319, 0.5594], ["Ga", 0.4998, 0.3326, 0.5586], ["Ga", 0.6674, 0.6681, 0.5585], ["Ga", 0.8324, 0.9989, 0.5588], ["Ga", 0.6661, 0.1665, 0.5583], ["Ga", 0.8338, 0.4999, 0.5588], ["Ga", 0.0007, 0.8348, 0.5579], ["Ga", 0.002, 0.3332, 0.56], ["N", 0.0, 0.5, 0.5449], ["N", 0.1667, 0.8333, 0.5449], ["N", 0.0, 0.0, 0.5449], ["N", 0.1667, 0.3333, 0.5449], ["N", 0.3333, 0.6667, 0.5449], ["N", 0.3333, 0.1667, 0.5449], ["N", 0.5, 0.5, 0.5449], ["N", 0.6667, 0.8333, 0.5449], ["N", 0.5, 0.0, 0.5449], ["N", 0.6667, 0.3333, 0.5449], ["N", 0.8333, 0.6667, 0.5449], ["N", 0.8333, 0.1667, 0.5449], ["Ga", 0.0, 0.5, 0.502], ["Ga", 0.1667, 0.8333, 0.502], ["Ga", 0.0, 0.0, 0.502], ["Ga", 0.1667, 0.3333, 0.502], ["Ga", 0.3333, 0.6667, 0.502], ["Ga", 0.3333, 0.1667, 0.502], ["Ga", 0.5, 0.5, 0.502], ["Ga", 0.6667, 0.8333, 0.502], ["Ga", 0.5, 0.0, 0.502], ["Ga", 0.6667, 0.3333, 0.502], ["Ga", 0.8333, 0.6667, 0.502], ["Ga", 0.8333, 0.1667, 0.502], ["N", 0.1667, 0.6667, 0.4879], ["N", 0.3333, 1.0, 0.4879], ["N", 0.1667, 0.1667, 0.4879], ["N", 0.3333, 0.5, 0.4879], ["N", 0.5, 0.8333, 0.4879], ["N", 0.5, 0.3333, 0.4879], ["N", 0.6667, 0.6667, 0.4879], ["N", 0.8333, 1.0, 0.4879], ["N", 0.6667, 0.1667, 0.4879], ["N", 0.8333, 0.5, 0.4879], ["N", 0.0, 0.8333, 0.4879], ["N", 1.0, 0.3333, 0.4879], ["Ga", 0.1667, 0.6667, 0.445], ["Ga", 0.3333, 1.0, 0.445], ["Ga", 0.1667, 0.1667, 0.445], ["Ga", 0.3333, 0.5, 0.445], ["Ga", 0.5, 0.8333, 0.445], ["Ga", 0.5, 0.3333, 0.445], ["Ga", 0.6667, 0.6667, 0.445], ["Ga", 0.8333, 1.0, 0.445], ["Ga", 0.6667, 0.1667, 0.445], ["Ga", 0.8333, 0.5, 0.445], ["Ga", 0.0, 0.8333, 0.445], ["Ga", 1.0, 0.3333, 0.445], ["N", 0.0, 0.5, 0.4309], ["N", 0.1667, 0.8333, 0.4309], ["N", 0.0, 0.0, 0.4309], ["N", 0.1667, 0.3333, 0.4309], ["N", 0.3333, 0.6667, 0.4309], ["N", 0.3333, 0.1667, 0.4309], ["N", 0.5, 0.5, 0.4309], ["N", 0.6667, 0.8333, 0.4309], ["N", 0.5, 0.0, 0.4309], ["N", 0.6667, 0.3333, 0.4309], ["N", 0.8333, 0.6667, 0.4309], ["N", 0.8333, 0.1667, 0.4309], ["Ga", 0.0, 0.5, 0.3879], ["Ga", 0.1667, 0.8333, 0.3879], ["Ga", 0.0, 0.0, 0.3879], ["Ga", 0.1667, 0.3333, 0.3879], ["Ga", 0.3333, 0.6667, 0.3879], ["Ga", 0.3333, 0.1667, 0.3879], ["Ga", 0.5, 0.5, 0.3879], ["Ga", 0.6667, 0.8333, 0.3879], ["Ga", 0.5, 0.0, 0.3879], ["Ga", 0.6667, 0.3333, 0.3879], ["Ga", 0.8333, 0.6667, 0.3879], ["Ga", 0.8333, 0.1667, 0.3879], ["N", 0.1667, 0.6667, 0.3739], ["N", 0.3333, 1.0, 0.3739], ["N", 0.1667, 0.1667, 0.3739], ["N", 0.3333, 0.5, 0.3739], ["N", 0.5, 0.8333, 0.3739], ["N", 0.5, 0.3333, 0.3739], ["N", 0.6667, 0.6667, 0.3739], ["N", 0.8333, 1.0, 0.3739], ["N", 0.6667, 0.1667, 0.3739], ["N", 0.8333, 0.5, 0.3739], ["N", 0.0, 0.8333, 0.3739], ["N", 1.0, 0.3333, 0.3739], ["H", 0.3333, 1.0, 0.3515], ["H", 0.1667, 0.1667, 0.3515], ["H", 0.3333, 0.5, 0.3515], ["H", 0.5, 0.8333, 0.3515], ["H", 0.6667, 0.6667, 0.3515], ["H", 0.6667, 0.1667, 0.3515], ["H", 0.8333, 0.5, 0.3515], ["H", 0.0, 0.8333, 0.3515], ["H", 1.0, 0.3333, 0.3515], ["Ga", 0.0063, 0.4973, 0.9968], ["Ga", 0.1662, 0.8324, 0.9992], ["Ga", 0.0013, 0.9979, 0.0004], ["Ga", 0.1735, 0.3353, 0.0027], ["Ga", 0.3356, 0.6694, 0.0004], ["Ga", 0.3404, 0.1754, 0.9947], ["Ga", 0.5118, 0.5082, 0.0043], ["Ga", 0.6684, 0.8377, 0.9984], ["Ga", 0.5006, 0.9967, 0.0011], ["Ga", 0.6779, 0.335, 0.0001], ["Ga", 0.8382, 0.6697, 0.0009], ["Ga", 0.8423, 0.1646, 0.9984], ["N", 0.1673, 0.6631, 0.0141], ["N", 0.3357, 0.0058, 0.0122], ["N", 0.1727, 0.1658, 0.0126], ["N", 0.3394, 0.5041, 0.0148], ["N", 0.5004, 0.8325, 0.0149], ["N", 0.5086, 0.3351, 0.0135], ["N", 0.6755, 0.6759, 0.0153], ["N", 0.8377, 0.0013, 0.0143], ["N", 0.6736, 0.1648, 0.0129], ["N", 0.8415, 0.5018, 0.0126], ["N", 0.0018, 0.8349, 0.0153], ["N", 0.0034, 0.3323, 0.0138], ["Ga", 0.1662, 0.6659, 0.0566], ["Ga", 0.333, 0.0011, 0.0559], ["Ga", 0.1678, 0.1655, 0.0565], ["Ga", 0.334, 0.5016, 0.0577], ["Ga", 0.5, 0.8329, 0.0573], ["Ga", 0.5004, 0.3319, 0.0567], ["Ga", 0.6689, 0.6694, 0.0576], ["Ga", 0.8336, 0.0001, 0.0568], ["Ga", 0.668, 0.166, 0.0566], ["Ga", 0.8351, 0.5004, 0.0565], ["Ga", 0.0004, 0.8336, 0.0573], ["Ga", 0.9995, 0.3334, 0.0567], ["N", 0.0, 0.5, 0.0711], ["N", 0.1667, 0.8333, 0.0711], ["N", 0.0, 0.0, 0.0711], ["N", 0.1667, 0.3333, 0.0711], ["N", 0.3333, 0.6667, 0.0711], ["N", 0.3333, 0.1667, 0.0711], ["N", 0.5, 0.5, 0.0711], ["N", 0.6667, 0.8333, 0.0711], ["N", 0.5, 0.0, 0.0711], ["N", 0.6667, 0.3333, 0.0711], ["N", 0.8333, 0.6667, 0.0711], ["N", 0.8333, 0.1667, 0.0711], ["Ga", 0.0, 0.5, 0.114], ["Ga", 0.1667, 0.8333, 0.114], ["Ga", 0.0, 0.0, 0.114], ["Ga", 0.1667, 0.3333, 0.114], ["Ga", 0.3333, 0.6667, 0.114], ["Ga", 0.3333, 0.1667, 0.114], ["Ga", 0.5, 0.5, 0.114], ["Ga", 0.6667, 0.8333, 0.114], ["Ga", 0.5, 0.0, 0.114], ["Ga", 0.6667, 0.3333, 0.114], ["Ga", 0.8333, 0.6667, 0.114], ["Ga", 0.8333, 0.1667, 0.114], ["N", 0.1667, 0.6667, 0.1281], ["N", 0.3333, 1.0, 0.1281], ["N", 0.1667, 0.1667, 0.1281], ["N", 0.3333, 0.5, 0.1281], ["N", 0.5, 0.8333, 0.1281], ["N", 0.5, 0.3333, 0.1281], ["N", 0.6667, 0.6667, 0.1281], ["N", 0.8333, 1.0, 0.1281], ["N", 0.6667, 0.1667, 0.1281], ["N", 0.8333, 0.5, 0.1281], ["N", 0.0, 0.8333, 0.1281], ["N", 1.0, 0.3333, 0.1281], ["Ga", 0.1667, 0.6667, 0.1711], ["Ga", 0.3333, 1.0, 0.1711], ["Ga", 0.1667, 0.1667, 0.1711], ["Ga", 0.3333, 0.5, 0.1711], ["Ga", 0.5, 0.8333, 0.1711], ["Ga", 0.5, 0.3333, 0.1711], ["Ga", 0.6667, 0.6667, 0.1711], ["Ga", 0.8333, 1.0, 0.1711], ["Ga", 0.6667, 0.1667, 0.1711], ["Ga", 0.8333, 0.5, 0.1711], ["Ga", 0.0, 0.8333, 0.1711], ["Ga", 1.0, 0.3333, 0.1711], ["N", 0.0, 0.5, 0.1851], ["N", 0.1667, 0.8333, 0.1851], ["N", 0.0, 0.0, 0.1851], ["N", 0.1667, 0.3333, 0.1851], ["N", 0.3333, 0.6667, 0.1851], ["N", 0.3333, 0.1667, 0.1851], ["N", 0.5, 0.5, 0.1851], ["N", 0.6667, 0.8333, 0.1851], ["N", 0.5, 0.0, 0.1851], ["N", 0.6667, 0.3333, 0.1851], ["N", 0.8333, 0.6667, 0.1851], ["N", 0.8333, 0.1667, 0.1851], ["Ga", 0.0, 0.5, 0.2281], ["Ga", 0.1667, 0.8333, 0.2281], ["Ga", 0.0, 0.0, 0.2281], ["Ga", 0.1667, 0.3333, 0.2281], ["Ga", 0.3333, 0.6667, 0.2281], ["Ga", 0.3333, 0.1667, 0.2281], ["Ga", 0.5, 0.5, 0.2281], ["Ga", 0.6667, 0.8333, 0.2281], ["Ga", 0.5, 0.0, 0.2281], ["Ga", 0.6667, 0.3333, 0.2281], ["Ga", 0.8333, 0.6667, 0.2281], ["Ga", 0.8333, 0.1667, 0.2281], ["N", 0.1667, 0.6667, 0.2421], ["N", 0.3333, 1.0, 0.2421], ["N", 0.1667, 0.1667, 0.2421], ["N", 0.3333, 0.5, 0.2421], ["N", 0.5, 0.8333, 0.2421], ["N", 0.5, 0.3333, 0.2421], ["N", 0.6667, 0.6667, 0.2421], ["N", 0.8333, 1.0, 0.2421], ["N", 0.6667, 0.1667, 0.2421], ["N", 0.8333, 0.5, 0.2421], ["N", 0.0, 0.8333, 0.2421], ["N", 1.0, 0.3333, 0.2421], ["H", 0.3333, 1.0, 0.2645], ["H", 0.1667, 0.1667, 0.2645], ["H", 0.3333, 0.5, 0.2645], ["H", 0.5, 0.8333, 0.2645], ["H", 0.6667, 0.6667, 0.2645], ["H", 0.6667, 0.1667, 0.2645], ["H", 0.8333, 0.5, 0.2645], ["H", 0.0, 0.8333, 0.2645], ["H", 1.0, 0.3333, 0.2645], ["Al", 0.5243, 0.1653, 0.9485], ["Al", 0.0582, 0.301, 0.7168], ["O", 0.2094, 0.1429, 0.7626], ["Al", 0.2168, 0.7749, 0.7273], ["N", 0.7206, 0.5647, 0.6992], ["O", 0.1637, 0.8621, 0.6534], ["Al", 0.5888, 0.0091, 0.7959], ["Al", 0.3219, 0.9814, 0.6734], ["O", 0.629, 0.894, 0.7751], ["O", 0.6867, 0.7107, 0.9111], ["O", 0.7328, 0.1704, 0.8002], ["O", 0.5625, 0.4644, 0.8265], ["O", 0.201, 0.0259, 0.696], ["Hf", 0.0684, 0.0077, 0.7322], ["Al", 0.8206, 0.1053, 0.8843], ["O", 0.4921, 0.9991, 0.9592], ["Al", 0.7908, 0.2821, 0.6767], ["Al", 0.1582, 0.6644, 0.9454], ["N", 0.0195, 0.4694, 0.9538], ["O", 0.4766, 0.796, 0.9049], ["O", 0.4026, 0.6648, 0.8079], ["Al", 0.6633, 0.5945, 0.9393], ["Al", 0.5952, 0.401, 0.6776], ["O", 0.4094, 0.2141, 0.8124], ["N", 0.1182, 0.7906, 0.9607], ["O", 0.2146, 0.6414, 0.7469], ["O", 0.6656, 0.7117, 0.7425], ["O", 0.0687, 0.68, 0.858], ["O", 0.9002, 0.1656, 0.9572], ["O", 0.3188, 0.3923, 0.8463], ["O", 0.699, 0.707, 0.8025], ["N", 0.39, 0.4829, 0.9103], ["Hf", 0.8205, 0.0244, 0.6836], ["O", 0.8938, 0.2343, 0.7006], ["Al", 0.4423, 0.2728, 0.9114], ["O", 0.935, 0.4109, 0.8419], ["Al", 0.1142, 0.5661, 0.679], ["O", 0.4698, 0.608, 0.6999], ["N", 0.365, 0.8945, 0.7043], ["O", 0.2634, 0.3426, 0.6588], ["Al", 0.3164, 0.501, 0.6791], ["N", 0.9029, 0.6524, 0.7564], ["Al", 0.0509, 0.3198, 0.9416], ["O", 0.1495, 0.6934, 0.908], ["Al", 0.4996, 0.3797, 0.792], ["O", 0.0627, 0.6614, 0.7028], ["O", 0.1445, 0.421, 0.8032], ["Al", 0.8382, 0.8249, 0.8818], ["Al", 0.1106, 0.5149, 0.7727], ["O", 0.8207, 0.669, 0.9594], ["Hf", 0.3213, 0.0535, 0.7821], ["N", 0.6603, 0.8713, 0.9586], ["N", 0.6716, 0.8274, 0.6605], ["O", 0.8769, 0.9978, 0.7263], ["Al", 0.9914, 0.9719, 0.8119], ["O", 0.5985, 0.9191, 0.8276], ["Hf", 0.9252, 0.2628, 0.8125], ["Al", 0.807, 0.481, 0.775], ["Al", 0.0257, 0.8779, 0.67], ["Al", 0.316, 0.4848, 0.8158], ["O", 0.6818, 0.3346, 0.6556], ["O", 0.781, 0.1411, 0.6539], ["Al", 0.548, 0.2773, 0.7334], ["O", 0.0875, 0.3001, 0.9042], ["N", 0.3942, 0.2354, 0.9527], ["Al", 0.4953, 0.8437, 0.9434], ["Al", 0.5288, 0.8638, 0.8644], ["O", 0.0311, 0.1489, 0.8025], ["Al", 0.7301, 0.6143, 0.8312], ["Al", 0.0649, 0.7722, 0.7803], ["Al", 0.6471, 0.1998, 0.8847], ["O", 0.5202, 0.5346, 0.964], ["N", 0.8037, 0.6452, 0.8671], ["O", 0.9559, 0.8299, 0.7058], ["Al", 0.5895, 0.7774, 0.8093], ["N", 0.6224, 0.4212, 0.7617], ["Al", 0.9003, 0.655, 0.7154], ["O", 0.2003, 0.3484, 0.9617], ["Al", 0.9946, 0.3593, 0.8752], ["Al", 0.7913, 0.7259, 0.7686], ["Al", 0.2812, 0.2161, 0.6859], ["Al", 0.8477, 0.3911, 0.9332], ["Al", 0.5188, 0.6582, 0.8967], ["O", 0.1612, 0.4577, 0.6987], ["N", 0.4804, 0.1084, 0.7528], ["O", 0.5692, 0.7237, 0.8601], ["O", 0.3483, 0.7928, 0.8531], ["Al", 0.2114, 0.6719, 0.8748], ["O", 0.6977, 0.3052, 0.9585], ["O", 0.8709, 0.7265, 0.6525], ["O", 0.6432, 0.2256, 0.7061], ["N", 0.6329, 0.9505, 0.7107], ["Al", 0.8319, 0.9856, 0.9432], ["O", 0.4628, 0.9606, 0.6538], ["O", 0.866, 0.5251, 0.9089], ["Al", 0.6995, 0.8901, 0.7407], ["O", 0.9287, 0.8989, 0.7739], ["O", 0.34, 0.2406, 0.8806], ["Al", 0.9818, 0.6844, 0.8899], ["O", 0.9826, 0.0074, 0.6575], ["O", 0.9321, 0.1948, 0.8547], ["O", 0.3317, 0.7021, 0.9589], ["O", 0.5136, 0.1568, 0.9104], ["O", 0.1777, 0.4997, 0.8706], ["O", 0.1732, 0.8831, 0.7507], ["O", 0.1262, 0.9229, 0.8055], ["O", 0.8385, 0.5669, 0.8109], ["Al", 0.5336, 0.0405, 0.7212], ["O", 0.9619, 0.4534, 0.6587], ["Al", 0.9901, 0.5766, 0.8272], ["Al", 0.7044, 0.676, 0.6689], ["O", 0.9678, 0.9604, 0.9592], ["O", 0.3527, 0.4016, 0.7858], ["Al", 0.3107, 0.7636, 0.8141], ["O", 0.1291, 0.193, 0.7085], ["N", 0.2951, 0.6399, 0.6595], ["O", 0.6066, 0.4366, 0.9174], ["O", 0.8407, 0.9805, 0.9034], ["O", 0.4017, 0.9324, 0.7987], ["N", 0.4545, 0.339, 0.7068], ["Al", 0.17, 0.2719, 0.7782], ["Al", 0.568, 0.5423, 0.7221], ["Al", 0.7163, 0.4825, 0.8863], ["N", 0.1304, 0.6661, 0.8001], ["O", 0.9221, 0.4143, 0.7791], ["Hf", 0.4802, 0.8136, 0.6802], ["O", 0.976, 0.826, 0.9066], ["N", 0.8302, 0.2734, 0.9008], ["O", 0.9, 0.9068, 0.8451], ["Al", 0.4372, 0.3111, 0.8476], ["O", 0.3644, 0.156, 0.6569], ["O", 0.615, 0.3231, 0.8658], ["Al", 0.256, 0.385, 0.8835], ["Al", 0.9859, 0.8189, 0.9454], ["Al", 0.3668, 0.4051, 0.9466], ["O", 0.092, 0.3382, 0.7537], ["O", 0.5694, 0.5151, 0.6523], ["O", 0.6402, 0.0423, 0.8755]]}, "structure_after_r2scan": {"lattice_angstrom": [[9.567, 5.524, 0.0], [-9.567, 5.524, 0.0], [0.0, 0.0, 45.546]], "sites_fractional": [["Ga", 0.9913, 0.4915, 0.6177], ["Ga", 0.1648, 0.8348, 0.6134], ["Ga", 0.9949, 0.0027, 0.6158], ["Ga", 0.1794, 0.3328, 0.6192], ["Ga", 0.3239, 0.6631, 0.6181], ["Ga", 0.3362, 0.1637, 0.6166], ["Ga", 0.5056, 0.5018, 0.614], ["Ga", 0.6653, 0.8325, 0.6182], ["Ga", 0.4977, 0.9965, 0.6151], ["Ga", 0.6649, 0.3335, 0.6152], ["Ga", 0.8395, 0.6735, 0.6135], ["Ga", 0.8273, 0.1642, 0.6147], ["N", 0.1577, 0.6616, 0.6027], ["N", 0.3336, 0.9993, 0.6007], ["N", 0.1684, 0.1654, 0.6033], ["N", 0.3355, 0.5014, 0.6029], ["N", 0.4963, 0.8274, 0.6026], ["N", 0.4982, 0.3311, 0.6015], ["N", 0.6703, 0.6713, 0.6009], ["N", 0.8287, 0.9992, 0.6018], ["N", 0.6628, 0.1665, 0.601], ["N", 0.8326, 0.5007, 0.6019], ["N", 0.0025, 0.8412, 0.6001], ["N", 0.0049, 0.3301, 0.6044], ["Ga", 0.1656, 0.6656, 0.5595], ["Ga", 0.3338, 0.0006, 0.5586], ["Ga", 0.1671, 0.1668, 0.5598], ["Ga", 0.3332, 0.5003, 0.5597], ["Ga", 0.4997, 0.8319, 0.5597], ["Ga", 0.4996, 0.3326, 0.5588], ["Ga", 0.6672, 0.6682, 0.5587], ["Ga", 0.8322, 0.999, 0.5591], ["Ga", 0.6656, 0.1664, 0.5586], ["Ga", 0.8337, 0.5002, 0.559], ["Ga", 0.0005, 0.8349, 0.5581], ["Ga", 0.0017, 0.3332, 0.5601], ["N", 0.0, 0.5, 0.5449], ["N", 0.1667, 0.8333, 0.5449], ["N", 0.0, 0.0, 0.5449], ["N", 0.1667, 0.3333, 0.5449], ["N", 0.3333, 0.6667, 0.5449], ["N", 0.3333, 0.1667, 0.5449], ["N", 0.5, 0.5, 0.5449], ["N", 0.6667, 0.8333, 0.5449], ["N", 0.5, 0.0, 0.5449], ["N", 0.6667, 0.3333, 0.5449], ["N", 0.8333, 0.6667, 0.5449], ["N", 0.8333, 0.1667, 0.5449], ["Ga", 0.0, 0.5, 0.502], ["Ga", 0.1667, 0.8333, 0.502], ["Ga", 0.0, 0.0, 0.502], ["Ga", 0.1667, 0.3333, 0.502], ["Ga", 0.3333, 0.6667, 0.502], ["Ga", 0.3333, 0.1667, 0.502], ["Ga", 0.5, 0.5, 0.502], ["Ga", 0.6667, 0.8333, 0.502], ["Ga", 0.5, 0.0, 0.502], ["Ga", 0.6667, 0.3333, 0.502], ["Ga", 0.8333, 0.6667, 0.502], ["Ga", 0.8333, 0.1667, 0.502], ["N", 0.1667, 0.6667, 0.4879], ["N", 0.3333, 1.0, 0.4879], ["N", 0.1667, 0.1667, 0.4879], ["N", 0.3333, 0.5, 0.4879], ["N", 0.5, 0.8333, 0.4879], ["N", 0.5, 0.3333, 0.4879], ["N", 0.6667, 0.6667, 0.4879], ["N", 0.8333, 1.0, 0.4879], ["N", 0.6667, 0.1667, 0.4879], ["N", 0.8333, 0.5, 0.4879], ["N", 0.0, 0.8333, 0.4879], ["N", 1.0, 0.3333, 0.4879], ["Ga", 0.1667, 0.6667, 0.445], ["Ga", 0.3333, 1.0, 0.445], ["Ga", 0.1667, 0.1667, 0.445], ["Ga", 0.3333, 0.5, 0.445], ["Ga", 0.5, 0.8333, 0.445], ["Ga", 0.5, 0.3333, 0.445], ["Ga", 0.6667, 0.6667, 0.445], ["Ga", 0.8333, 1.0, 0.445], ["Ga", 0.6667, 0.1667, 0.445], ["Ga", 0.8333, 0.5, 0.445], ["Ga", 0.0, 0.8333, 0.445], ["Ga", 1.0, 0.3333, 0.445], ["N", 0.0, 0.5, 0.4309], ["N", 0.1667, 0.8333, 0.4309], ["N", 0.0, 0.0, 0.4309], ["N", 0.1667, 0.3333, 0.4309], ["N", 0.3333, 0.6667, 0.4309], ["N", 0.3333, 0.1667, 0.4309], ["N", 0.5, 0.5, 0.4309], ["N", 0.6667, 0.8333, 0.4309], ["N", 0.5, 0.0, 0.4309], ["N", 0.6667, 0.3333, 0.4309], ["N", 0.8333, 0.6667, 0.4309], ["N", 0.8333, 0.1667, 0.4309], ["Ga", 0.0, 0.5, 0.3879], ["Ga", 0.1667, 0.8333, 0.3879], ["Ga", 0.0, 0.0, 0.3879], ["Ga", 0.1667, 0.3333, 0.3879], ["Ga", 0.3333, 0.6667, 0.3879], ["Ga", 0.3333, 0.1667, 0.3879], ["Ga", 0.5, 0.5, 0.3879], ["Ga", 0.6667, 0.8333, 0.3879], ["Ga", 0.5, 0.0, 0.3879], ["Ga", 0.6667, 0.3333, 0.3879], ["Ga", 0.8333, 0.6667, 0.3879], ["Ga", 0.8333, 0.1667, 0.3879], ["N", 0.1667, 0.6667, 0.3739], ["N", 0.3333, 1.0, 0.3739], ["N", 0.1667, 0.1667, 0.3739], ["N", 0.3333, 0.5, 0.3739], ["N", 0.5, 0.8333, 0.3739], ["N", 0.5, 0.3333, 0.3739], ["N", 0.6667, 0.6667, 0.3739], ["N", 0.8333, 1.0, 0.3739], ["N", 0.6667, 0.1667, 0.3739], ["N", 0.8333, 0.5, 0.3739], ["N", 0.0, 0.8333, 0.3739], ["N", 1.0, 0.3333, 0.3739], ["H", 0.3333, 1.0, 0.3515], ["H", 0.1667, 0.1667, 0.3515], ["H", 0.3333, 0.5, 0.3515], ["H", 0.5, 0.8333, 0.3515], ["H", 0.6667, 0.6667, 0.3515], ["H", 0.6667, 0.1667, 0.3515], ["H", 0.8333, 0.5, 0.3515], ["H", 0.0, 0.8333, 0.3515], ["H", 1.0, 0.3333, 0.3515], ["Ga", 0.0016, 0.4957, 0.997], ["Ga", 0.162, 0.8316, 0.9992], ["Ga", 0.9965, 0.9962, 0.0005], ["Ga", 0.1688, 0.3341, 0.003], ["Ga", 0.3312, 0.6685, 0.0005], ["Ga", 0.3356, 0.1748, 0.995], ["Ga", 0.5078, 0.5073, 0.0043], ["Ga", 0.6637, 0.8373, 0.9986], ["Ga", 0.4973, 0.9963, 0.0013], ["Ga", 0.6735, 0.3337, 0.0003], ["Ga", 0.8341, 0.6684, 0.0009], ["Ga", 0.8382, 0.1635, 0.9987], ["N", 0.1633, 0.6621, 0.0142], ["N", 0.3322, 0.0053, 0.0124], ["N", 0.1681, 0.1645, 0.0128], ["N", 0.3356, 0.5031, 0.0149], ["N", 0.4959, 0.8317, 0.0151], ["N", 0.505, 0.3345, 0.0136], ["N", 0.6719, 0.675, 0.0152], ["N", 0.834, 0.0004, 0.0146], ["N", 0.6701, 0.1642, 0.0132], ["N", 0.8374, 0.5007, 0.0128], ["N", 0.9976, 0.8337, 0.0154], ["N", 0.9997, 0.3315, 0.0141], ["Ga", 0.1658, 0.6658, 0.0566], ["Ga", 0.3325, 0.0011, 0.0559], ["Ga", 0.1673, 0.1652, 0.0565], ["Ga", 0.3335, 0.5014, 0.0576], ["Ga", 0.4996, 0.8329, 0.0573], ["Ga", 0.5001, 0.3319, 0.0567], ["Ga", 0.6686, 0.6694, 0.0575], ["Ga", 0.8333, 0.0, 0.0569], ["Ga", 0.6676, 0.1659, 0.0566], ["Ga", 0.8347, 0.5005, 0.0565], ["Ga", 0.9998, 0.8335, 0.0573], ["Ga", 0.999, 0.3333, 0.0569], ["N", 0.0, 0.5, 0.0711], ["N", 0.1667, 0.8333, 0.0711], ["N", 0.0, 0.0, 0.0711], ["N", 0.1667, 0.3333, 0.0711], ["N", 0.3333, 0.6667, 0.0711], ["N", 0.3333, 0.1667, 0.0711], ["N", 0.5, 0.5, 0.0711], ["N", 0.6667, 0.8333, 0.0711], ["N", 0.5, 0.0, 0.0711], ["N", 0.6667, 0.3333, 0.0711], ["N", 0.8333, 0.6667, 0.0711], ["N", 0.8333, 0.1667, 0.0711], ["Ga", 0.0, 0.5, 0.114], ["Ga", 0.1667, 0.8333, 0.114], ["Ga", 0.0, 0.0, 0.114], ["Ga", 0.1667, 0.3333, 0.114], ["Ga", 0.3333, 0.6667, 0.114], ["Ga", 0.3333, 0.1667, 0.114], ["Ga", 0.5, 0.5, 0.114], ["Ga", 0.6667, 0.8333, 0.114], ["Ga", 0.5, 0.0, 0.114], ["Ga", 0.6667, 0.3333, 0.114], ["Ga", 0.8333, 0.6667, 0.114], ["Ga", 0.8333, 0.1667, 0.114], ["N", 0.1667, 0.6667, 0.1281], ["N", 0.3333, 1.0, 0.1281], ["N", 0.1667, 0.1667, 0.1281], ["N", 0.3333, 0.5, 0.1281], ["N", 0.5, 0.8333, 0.1281], ["N", 0.5, 0.3333, 0.1281], ["N", 0.6667, 0.6667, 0.1281], ["N", 0.8333, 1.0, 0.1281], ["N", 0.6667, 0.1667, 0.1281], ["N", 0.8333, 0.5, 0.1281], ["N", 0.0, 0.8333, 0.1281], ["N", 1.0, 0.3333, 0.1281], ["Ga", 0.1667, 0.6667, 0.1711], ["Ga", 0.3333, 1.0, 0.1711], ["Ga", 0.1667, 0.1667, 0.1711], ["Ga", 0.3333, 0.5, 0.1711], ["Ga", 0.5, 0.8333, 0.1711], ["Ga", 0.5, 0.3333, 0.1711], ["Ga", 0.6667, 0.6667, 0.1711], ["Ga", 0.8333, 1.0, 0.1711], ["Ga", 0.6667, 0.1667, 0.1711], ["Ga", 0.8333, 0.5, 0.1711], ["Ga", 0.0, 0.8333, 0.1711], ["Ga", 1.0, 0.3333, 0.1711], ["N", 0.0, 0.5, 0.1851], ["N", 0.1667, 0.8333, 0.1851], ["N", 0.0, 0.0, 0.1851], ["N", 0.1667, 0.3333, 0.1851], ["N", 0.3333, 0.6667, 0.1851], ["N", 0.3333, 0.1667, 0.1851], ["N", 0.5, 0.5, 0.1851], ["N", 0.6667, 0.8333, 0.1851], ["N", 0.5, 0.0, 0.1851], ["N", 0.6667, 0.3333, 0.1851], ["N", 0.8333, 0.6667, 0.1851], ["N", 0.8333, 0.1667, 0.1851], ["Ga", 0.0, 0.5, 0.2281], ["Ga", 0.1667, 0.8333, 0.2281], ["Ga", 0.0, 0.0, 0.2281], ["Ga", 0.1667, 0.3333, 0.2281], ["Ga", 0.3333, 0.6667, 0.2281], ["Ga", 0.3333, 0.1667, 0.2281], ["Ga", 0.5, 0.5, 0.2281], ["Ga", 0.6667, 0.8333, 0.2281], ["Ga", 0.5, 0.0, 0.2281], ["Ga", 0.6667, 0.3333, 0.2281], ["Ga", 0.8333, 0.6667, 0.2281], ["Ga", 0.8333, 0.1667, 0.2281], ["N", 0.1667, 0.6667, 0.2421], ["N", 0.3333, 1.0, 0.2421], ["N", 0.1667, 0.1667, 0.2421], ["N", 0.3333, 0.5, 0.2421], ["N", 0.5, 0.8333, 0.2421], ["N", 0.5, 0.3333, 0.2421], ["N", 0.6667, 0.6667, 0.2421], ["N", 0.8333, 1.0, 0.2421], ["N", 0.6667, 0.1667, 0.2421], ["N", 0.8333, 0.5, 0.2421], ["N", 0.0, 0.8333, 0.2421], ["N", 1.0, 0.3333, 0.2421], ["H", 0.3333, 1.0, 0.2645], ["H", 0.1667, 0.1667, 0.2645], ["H", 0.3333, 0.5, 0.2645], ["H", 0.5, 0.8333, 0.2645], ["H", 0.6667, 0.6667, 0.2645], ["H", 0.6667, 0.1667, 0.2645], ["H", 0.8333, 0.5, 0.2645], ["H", 0.0, 0.8333, 0.2645], ["H", 1.0, 0.3333, 0.2645], ["Al", 0.514, 0.1644, 0.9486], ["Al", 0.0489, 0.2995, 0.7174], ["O", 0.1964, 0.1407, 0.7633], ["Al", 0.2061, 0.7722, 0.728], ["N", 0.7108, 0.5636, 0.6997], ["O", 0.1569, 0.861, 0.6535], ["Al", 0.5781, 0.0074, 0.7972], ["Al", 0.3143, 0.9792, 0.6738], ["O", 0.6164, 0.8935, 0.7754], ["O", 0.6754, 0.7086, 0.9117], ["O", 0.719, 0.1696, 0.8016], ["O", 0.5492, 0.4616, 0.8272], ["O", 0.191, 0.0227, 0.6961], ["Hf", 0.0574, 0.0053, 0.733], ["Al", 0.8095, 0.1026, 0.8847], ["O", 0.4843, 0.999, 0.9596], ["Al", 0.7815, 0.2811, 0.6774], ["Al", 0.1502, 0.6634, 0.9455], ["N", 0.0112, 0.4676, 0.954], ["O", 0.4654, 0.7931, 0.9057], ["O", 0.3901, 0.6629, 0.8081], ["Al", 0.6553, 0.5915, 0.9393], ["Al", 0.5864, 0.3995, 0.6781], ["O", 0.3958, 0.2115, 0.8127], ["N", 0.1113, 0.7904, 0.9608], ["O", 0.2039, 0.6383, 0.7473], ["O", 0.6551, 0.7121, 0.7426], ["O", 0.0586, 0.68, 0.8583], ["O", 0.8941, 0.1645, 0.9578], ["O", 0.3041, 0.3887, 0.8467], ["O", 0.6853, 0.7038, 0.8028], ["N", 0.3776, 0.4785, 0.9107], ["Hf", 0.8134, 0.0248, 0.6842], ["O", 0.8839, 0.2346, 0.7014], ["Al", 0.4316, 0.2707, 0.9112], ["O", 0.9221, 0.4104, 0.8426], ["Al", 0.1052, 0.5649, 0.6794], ["O", 0.4583, 0.6085, 0.7002], ["N", 0.3557, 0.8909, 0.7048], ["O", 0.2547, 0.3408, 0.6589], ["Al", 0.3059, 0.4981, 0.6794], ["N", 0.8917, 0.6521, 0.7567], ["Al", 0.0432, 0.3183, 0.9421], ["O", 0.1379, 0.6915, 0.9083], ["Al", 0.4873, 0.3782, 0.7926], ["O", 0.0526, 0.6596, 0.7032], ["O", 0.1319, 0.4196, 0.804], ["Al", 0.8264, 0.8216, 0.8822], ["Al", 0.0994, 0.5139, 0.7734], ["O", 0.8127, 0.6662, 0.9596], ["Hf", 0.3095, 0.0511, 0.7826], ["N", 0.6524, 0.8731, 0.9592], ["N", 0.6655, 0.8266, 0.661], ["O", 0.8673, 0.9983, 0.727], ["Al", 0.9784, 0.9698, 0.8124], ["O", 0.5874, 0.9147, 0.8282], ["Hf", 0.913, 0.2627, 0.8131], ["Al", 0.7953, 0.4799, 0.7754], ["Al", 0.021, 0.8791, 0.6708], ["Al", 0.3037, 0.4831, 0.8163], ["O", 0.6741, 0.3338, 0.6559], ["O", 0.7771, 0.1424, 0.6542], ["Al", 0.5357, 0.2769, 0.734], ["O", 0.0752, 0.2965, 0.9047], ["N", 0.3841, 0.233, 0.9531], ["Al", 0.487, 0.8437, 0.9438], ["Al", 0.517, 0.859, 0.865], ["O", 0.0179, 0.1469, 0.8031], ["Al", 0.7167, 0.6117, 0.8317], ["Al", 0.0528, 0.77, 0.7809], ["Al", 0.6342, 0.1953, 0.8852], ["O", 0.5125, 0.532, 0.9641], ["N", 0.7925, 0.6424, 0.8675], ["O", 0.9446, 0.8288, 0.7059], ["Al", 0.5766, 0.7748, 0.8089], ["N", 0.6106, 0.4198, 0.7623], ["Al", 0.8901, 0.6543, 0.7159], ["O", 0.1927, 0.3474, 0.9622], ["Al", 0.9813, 0.3576, 0.8757], ["Al", 0.7792, 0.7245, 0.769], ["Al", 0.2719, 0.2138, 0.6863], ["Al", 0.8383, 0.3892, 0.9332], ["Al", 0.5068, 0.6548, 0.8976], ["O", 0.1515, 0.4556, 0.699], ["N", 0.4646, 0.1065, 0.7525], ["O", 0.5551, 0.718, 0.8611], ["O", 0.3368, 0.79, 0.8536], ["Al", 0.1994, 0.6698, 0.8753], ["O", 0.6885, 0.304, 0.9588], ["O", 0.8662, 0.7268, 0.6527], ["O", 0.634, 0.227, 0.7066], ["N", 0.6249, 0.9519, 0.7109], ["Al", 0.8237, 0.9845, 0.9435], ["O", 0.4551, 0.9576, 0.6542], ["O", 0.8562, 0.5232, 0.9091], ["Al", 0.69, 0.8913, 0.7412], ["O", 0.9148, 0.8981, 0.7743], ["O", 0.3263, 0.2365, 0.881], ["Al", 0.9698, 0.6822, 0.8899], ["O", 0.9772, 0.0072, 0.6574], ["O", 0.9202, 0.1941, 0.8552], ["O", 0.3239, 0.7019, 0.9594], ["O", 0.5012, 0.1534, 0.9108], ["O", 0.164, 0.4969, 0.8714], ["O", 0.1617, 0.8804, 0.7511], ["O", 0.1119, 0.9202, 0.8059], ["O", 0.8266, 0.5664, 0.8112], ["Al", 0.523, 0.0404, 0.7215], ["O", 0.9549, 0.4526, 0.6586], ["Al", 0.9778, 0.5764, 0.8277], ["Al", 0.7003, 0.6758, 0.6692], ["O", 0.9579, 0.9567, 0.9597], ["O", 0.34, 0.3994, 0.7864], ["Al", 0.2986, 0.7623, 0.8146], ["O", 0.1175, 0.1898, 0.7085], ["N", 0.2854, 0.6368, 0.6595], ["O", 0.5969, 0.4337, 0.9175], ["O", 0.8307, 0.9788, 0.9039], ["O", 0.391, 0.9321, 0.7995], ["N", 0.4444, 0.3397, 0.707], ["Al", 0.1574, 0.2694, 0.779], ["Al", 0.5572, 0.5424, 0.7223], ["Al", 0.706, 0.4786, 0.8863], ["N", 0.1186, 0.6645, 0.8005], ["O", 0.9103, 0.4127, 0.7794], ["Hf", 0.4714, 0.8088, 0.6813], ["O", 0.9651, 0.8235, 0.9068], ["N", 0.8171, 0.2692, 0.9013], ["O", 0.8866, 0.9047, 0.8457], ["Al", 0.4221, 0.3079, 0.848], ["O", 0.3558, 0.1535, 0.6572], ["O", 0.6022, 0.3187, 0.8663], ["Al", 0.2422, 0.381, 0.8838], ["Al", 0.9779, 0.817, 0.9454], ["Al", 0.3583, 0.4019, 0.9469], ["O", 0.0817, 0.3361, 0.7542], ["O", 0.5639, 0.5153, 0.6525], ["O", 0.6281, 0.0377, 0.8763]]}, "definitions": "The barrier for holes is the channel's valence edge less the insulator's, and that for electrons is the insulator's conduction edge less the channel's. By our own rule, the glass's valence edge passes over one filled level for every 20 anions, which in oxides usually puts it 0.2 to 0.7 eV under the highest, and with nitrogen can put it further. Its conduction edge passes over up to as many empty levels that are spread over fewer than ten atoms.", "run_times": ["r²SCAN and HSE06 on the channel's crystal (4 atoms): 11 s on 16 vCPUs (Intel Xeon).", "melt, quench and vibrations of the glass with PET-MAD, 6 runs (123 atoms): 1,410 to 1,506 s each on 4 vCPUs (Intel Xeon).", "r²SCAN relaxation of the glass in the DFT code, 6 runs (123 atoms): 145 to 904 s each on 16 vCPUs (AMD EPYC, Intel Xeon).", "levels of the glass in the DFT code, once with HSE06 and twice with dielectric-dependent PBE0, 6 runs (123 atoms): 229 to 490 s each on 16 vCPUs (AMD EPYC, Intel Xeon).", "melt and quench of the insulator on the channel with PET-MAD, 10 runs (306 atoms): 625 to 2,075 s each on 16 vCPUs (AMD EPYC, Intel Xeon).", "r²SCAN relaxation of the stack in the DFT code, 10 runs (396 atoms): 451 to 1,004 s each on 16 vCPUs (Intel Xeon)."]}